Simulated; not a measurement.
{"formula": "Sr2PdPtO6", "space_group": "R-3", "property": "electric field gradients and quadrupole couplings", "method": {"name": "r²SCAN", "program": "dft", "known_error": "In our tests on 74 crystals, 83 quadrupole couplings of various elements lay typically 10% from the measured ones, and within 25% four times in five, though small ones can be far off."}, "notes": ["The gradients are for atoms at rest. Vzz is the tensor's principal value of largest size. A coupling is the size of eQVzz/h, for the isotope's tabulated quadrupole moment Q (Stone, IAEA, INDC(NDS)-0833, 2021).", "Spin–orbit coupling is left out, which can move the gradients at and beside Pt. In our tests it moved some heavy elements' by next to nothing, and Bi's in Bi₂Se₃ by over half."], "caution": "Some of these results are doubtful; see the notes after them.", "structure": {"cell": {"a": 5.715, "c": 13.176}, "sites": [["Sr", "6c", 0, 0, 0.2501], ["Pd", "3a", 0, 0, 0], ["Pt", "3b", 0, 0, 0.5], ["O", "18f", 0.0026, 0.4229, 0.2498]], "relaxed_in": "r²SCAN", "starting_structure": "a calculated one from the Alexandria database"}, "values": {"sites": {"Sr": {"Vzz_1e21_V_per_m2": 5.06, "asymmetry": 0.0, "isotope": "87Sr", "quadrupole_coupling_size_MHz": 37.3, "highest_NQR_line_MHz": 6.22}, "Pd": {"Vzz_1e21_V_per_m2": null}, "Pt": {"Vzz_1e21_V_per_m2": null}, "O": {"Vzz_1e21_V_per_m2": 17.2, "asymmetry": 0.41, "Vzz_axis": "at 13° to its shortest bond (to Pt)", "isotope": "17O", "quadrupole_coupling_size_MHz": 10.7, "highest_NQR_line_MHz": 3.11}}}, "ground_state": {"method": "r²SCAN", "program": "dft", "energy_above_hull_meV_per_atom": 55, "magnetic_order": "none"}, "notes_on_the_results": {"notes": ["In 10²¹ V/m², Vzz comes out as −3.38 (asymmetry 0.00) at Pd and −9.21 (asymmetry 0.00) at Pt. That isn't given as a value, since it's what is left of large parts that cancel, on which our codes have disagreed.", "By Löwdin's projections, O's p orbital along the axis of Vzz holds 1.38 electrons, and the two across it 1.76 each on average. These counts move charge from anions to cations, so they compare only between sites with like neighbours, and to about 0.03 electron. In our tests such counts followed large changes of a gradient, but not always those of about 10%.", "The remaining notes are on the crystal's structure and ground state.", "The crystal's relaxation began in space group R3 with 10 atoms in the primitive cell, and ended within 0.03 Å of the higher symmetry of space group R-3.", "In r²SCAN, a gap as narrow as this crystal's is often half the real one, or less."]}, "run_times": {"this_property": ["r²SCAN single point with electric field gradients (10 atoms, 7×7×7 k-mesh): 18 s on 4 vCPUs (AMD EPYC).", "r²SCAN single point (10 atoms, 7×7×7 k-mesh): 24 s on 4 vCPUs (AMD EPYC).", "Together these used 2.8 vCPU-minutes."]}}